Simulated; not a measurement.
{"formula": "Ho3CuSiS7", "space_group": "P6_3", "property": "effective masses", "method": {"name": "r²SCAN without spin–orbit coupling or phonons, as the bare bands' conductivity masses, averaged over each edge's carriers at 300 K", "program": "Our DFT code and BoltzTraP2 26.3.1", "known_error": "We have no test with 4f electrons in the core, and in our tests against HSE06 with spin–orbit coupling, r²SCAN's mean masses were 8% off for the electrons of 12 semiconductors and 13% off for the holes of nine, which were mostly too light."}, "notes": ["A carrier's mass is the harmonic mean over directions.", "The distance to the next band is the least at one k-point, among the states within 0.1 eV of the edge.", "Real 4f levels, which are left out, can lie within the gap, and then take the place of a band edge.", "Coordinates of k are in the reciprocal axes of the conventional cell.", "The remaining notes are on the crystal's structure and ground state.", "Ho is calculated as trivalent, with its 4f electrons held in the core, so their moment and levels are left out. Its PAW file is pslibrary's, regenerated with an added f projector that was set by agreement with VASP.", "r²SCAN puts Cu's and Ag's filled d levels too high, so such a compound's gap is typically 0.6 to 1.1 eV too narrow, and can close."], "structure": {"cell": {"a": 9.817, "c": 5.685}, "sites": [["Ho", "6c", 0.1303, 0.3576, 0], ["Cu", "2a", 0, 0, 0.4515], ["Si", "2b", "1/3", "2/3", 0.5892], ["S", "2b", "1/3", "2/3", 0.2197], ["S", "6c", 0.0958, 0.2579, 0.4687], ["S", "6c", 0.1058, 0.5824, 0.7388]], "relaxed_in": "r²SCAN", "starting_structure": "a calculated one from the Materials Project"}, "values": {"electron_mass_mₑ": 0.81, "electron_masses_by_direction_mₑ": {"in the ab plane": 0.87, "along c": 0.72}, "electron_density_of_states_mass_mₑ": 1.2, "effective_density_of_conduction_states_at_300_K_per_cm3": 3.4e+19, "conduction_bottom_at": "K", "distance_to_the_next_conduction_band_eV": 0.54, "hole_mass_mₑ": 1.4, "hole_masses_by_direction_mₑ": {"in the ab plane": 1.0, "along c": 4.0}, "hole_density_of_states_mass_mₑ": 2.3, "effective_density_of_valence_states_at_300_K_per_cm3": 8.6e+19, "valence_top_at": "near k = (0, 0, 0.29)", "distance_to_the_next_valence_band_eV": 0.0}, "ground_state": {"method": "r²SCAN", "program": "our DFT code", "energy_above_hull_meV_per_atom": 0, "magnetic_order_without_4f_moments": "none"}, "run_times": {"this_property": ["Our DFT code, r²SCAN single point with band energies, 5 runs (24 atoms, 36 k-points): from 19 s (bands at 25 k-points) to 78 s (bands at 320 k-points) on 16 vCPUs (AMD EPYC), summing to 4.3 min.", "Our DFT code, r²SCAN single point with band energies, 2 runs (24 atoms, 36 k-points): 25 s (bands at 1 k-point) and 29 s (bands at 6 k-points) on 4 vCPUs (AMD EPYC).", "BoltzTraP2, band interpolation and Boltzmann transport (24 atoms, 6 bands, 348 irreducible k-points): 14 s on 4 vCPUs (AMD EPYC).", "Together these used 74 vCPU-minutes."]}}